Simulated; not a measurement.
{"formula": "Ni2ScGeO6", "space_group": "P1", "property": "refractive index and optical absorption", "method": {"name": "r²SCAN+U by independent particles, moved to HSE06's gap, without excitons, local fields, phonons or spin–orbit coupling", "program": "dft", "known_error": "We have no test on magnets, and in our tests on 54 other crystals with direct gaps over 1.2 eV, it missed the refractive index measured below the gap by 3% on average."}, "notes": ["The onsets share the error of HSE06's gap. In our tests on 44 magnetic insulators of 3d metals, HSE06 missed the measured gap, mostly an edge of absorption, by 0.7 eV on average, and was usually too wide.", "The remaining notes are on the crystal's structure and ground state.", "In our tests on oxides of divalent Mn or Ni, the gap in r²SCAN with a U was mostly too narrow, by up to 1.8 eV.", "r²SCAN+U can choose the wrong magnetic order, or give one to a crystal that really has none."], "caution": "Some of these results are doubtful; see the notes after them.", "structure": {"cell": {"a": 4.94, "b": 4.993, "c": 5.387, "alpha": 62.63, "beta": 89.63, "gamma": 61.44}, "sites": [["Ni", "1a", 0, 0, 0], ["Ni", "1a", 0.492, 0.0223, 0.4677], ["Sc", "1a", 0.2066, 0.593, 0.602], ["Ge", "1a", 0.6921, 0.6135, 0.0699], ["O", "1a", 0.0673, 0.1473, 0.2574], ["O", "1a", 0.2956, 0.0891, 0.8007], ["O", "1a", 0.4265, 0.5084, 0.278], ["O", "1a", 0.6099, 0.5132, 0.7896], ["O", "1a", 0.7929, 0.8022, 0.2616], ["O", "1a", 0.8926, 0.8209, 0.7993]], "relaxed_in": "r²SCAN+U (U = 2.4 eV on Ni)", "starting_structure": "a calculated one from the Alexandria database"}, "values": {"refractive_index_at_long_wavelengths": 2.31, "electronic_permittivity": 5.34, "refractive_index_at_589_nm": 2.75, "refractive_index_at_589_nm_by_polarisation": {"at 52° from b": 2.18, "at 5° from c": 2.86, "at 10° from a": 3.12}, "birefringence_at_long_wavelengths": 0.389, "birefringence_at_589_nm": 0.934, "abbe_number": null, "onset_of_direct_absorption_at_1_per_μm_eV": 2.2, "onset_above_band_gap_eV": 0.03, "onset_of_direct_absorption_at_10_per_μm_eV": 2.24, "direct_absorption_at_589_nm_per_μm": 0, "efficiency_of_an_ideal_solar_cell_0.5_μm_thick_by_direct_absorption_percent": 18.3}, "ground_state": {"method": "r²SCAN+U", "program": "dft", "energy_above_hull_meV_per_atom": 70, "magnetic_order": "antiferromagnetic"}, "notes_on_the_results": {"notes": ["Every transition is moved up by 1.34 eV, which makes the least direct gap 2.20 eV, as in HSE06. The band gap in HSE06 is 2.16 eV, and without phonons nothing is absorbed between the two.", "The transition across r²SCAN+U's least direct gap is weak: its Kane energy 2|p|²/m is 0.02 eV, as a mean over polarisations. No transition at that point up to 3.0 eV higher has a mean Kane energy of 1 eV. But absorption is strong just above that gap, so the transition across the least direct gap doesn't describe the edge.", "The polarisations' onsets lie close together: their spread, from where one reaches 1 per μm to where all do, is 0.04 eV.", "Up to 9 eV, the mean ε₂, smoothed by 0.1 eV, has peaks of 5.5 at 2.7 eV, 2.6 at 4.2 eV, 2.8 at 5.0 eV and 4.2 at 8.6 eV.", "The mean index rises by 0.5128 from 656 to 486 nm, for an Abbe number of 3.4, which doesn't count, since the crystal absorbs at or near those wavelengths.", "Sunlight (AM1.5G) offers 11.3 mA/cm² above the band gap of 2.16 eV, of which a film 500 nm thick on a mirror, with no reflection at its front, absorbs 10.7. With only the radiative loss of a perfect absorber with that gap, a film's efficiency would be 18.3%. That is as uncertain as the absorption near the edge.", "The shift exceeds the gap that it corrects, so the strength of the absorption near the edge is uncertain. Where that absorption is strong, the index is uncertain too, even at long wavelengths. In a magnet one shift for all transitions is crude, and those within an ion's own shell, which colour many such crystals, are missing."]}, "run_times": {"this_property": ["HSE06 single point with band energies (20 atoms, 40 k-points, bands at 5 k-points, spin-polarised): 64 s on 16 vCPUs (AMD EPYC).", "r²SCAN+U single point with independent-particle optics (20 atoms, 192 k-points, 96-point k-mesh for the optics, 176 bands, k·p interpolation between the k-points, spin-polarised): 2.1 min on 16 vCPUs (AMD EPYC).", "r²SCAN+U single point with independent-particle optics (20 atoms, 192 k-points, 1 k-point for the optics, 55 empty bands, spin-polarised): 96 s on 16 vCPUs (AMD EPYC).", "Together these used 76 vCPU-minutes."]}}